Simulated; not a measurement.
{"formula": "YNiRhIn", "space_group": "F-43m", "property": "Bader charges", "method": {"name": "r²SCAN, with Bader's analysis of the density", "program": "our DFT code", "known_error": "In our tests on over 100 crystals, our DFT code's and VASP's mean charges of an element differed by 0.01 e in the median, and by about 0.3 e at most, in perchlorates, where our DFT code's match a calculation with all the electrons."}, "notes": ["A Bader charge is not an oxidation state: in a salt it's usually smaller, and in an alloy it also counts how the atoms share the space.", "Our own script averages the atoms' charges, and gives any maximum of the density on a bond between two like atoms of a non-metal or metalloid to those atoms.", "Electrons between the atoms, as in an electride, count as an atom's unless the density has a maximum there."], "caution": "The crystal's structure or ground state is in some doubt; see the notes after the results.", "values": {"mean_charges_e": {"Y": 1.62, "Ni": -0.58, "Rh": -1.19, "In": 0.15}, "mean_basin_volumes_Å3": {"Y": 13.8, "Ni": 16.5, "Rh": 21.6, "In": 18.6}}, "structure": {"cell": {"a": 6.556}, "sites": [["Y", "4a", 0, 0, 0], ["Ni", "4c", 0.25, 0.25, 0.25], ["Rh", "4d", 0.75, 0.75, 0.75], ["In", "4b", 0.5, 0.5, 0.5]], "relaxed_in": "r²SCAN", "starting_structure": "a calculated one from the Open Quantum Materials Database"}, "ground_state": {"method": "r²SCAN", "program": "our DFT code", "energy_above_hull_meV_per_atom": 114, "magnetic_order": "ferromagnetic", "kind_of_order_is_decided_in_this_method": false}, "notes_on_the_results": {"notes": ["The remaining notes are on the crystal's structure and ground state.", "The magnetic order is undecided, since the lowest states are too close to rank with confidence. DFT often gives a metal weak moments that the real one lacks, so this one's may not be real."]}, "run_times": {"this_property": ["Our DFT code, r²SCAN single point with Bader charges (4 atoms, 14×14×14 k-mesh, spin-polarised): 1.7 min on 4 vCPUs (Intel Xeon)."]}}